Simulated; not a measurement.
{"formula": "AgPtSbS3", "space_group": "P2_12_12_1", "property": "electric field gradients and quadrupole couplings", "method": {"name": "r²SCAN", "program": "dft", "known_error": "In our tests on 74 crystals, 83 quadrupole couplings of various elements lay typically 10% from the measured ones, and within 25% four times in five, though small ones can be far off."}, "notes": ["The gradients are for atoms at rest. Vzz is the tensor's principal value of largest size. A coupling is the size of eQVzz/h, for the isotope's tabulated quadrupole moment Q (Stone, IAEA, INDC(NDS)-0833, 2021). A site's number counts its element's sites in the structure's order.", "Spin–orbit coupling is left out, which can move the gradients at and beside Pt and Sb. In our tests it moved some heavy elements' by next to nothing, and Bi's in Bi₂Se₃ by over half.", "The remaining notes are on the crystal's structure and ground state.", "r²SCAN puts Cu's and Ag's filled d levels too high, so such a compound's gap is typically 0.6 to 1.1 eV too narrow, and can close."], "structure": {"cell": {"a": 4.981, "b": 7.974, "c": 13.406}, "sites": [["Ag", "4a", 0.0443, 0.1394, 0.4407], ["Pt", "4a", 0.0153, 0.6112, 0.7458], ["Sb", "4a", 0.0199, 0.1511, 0.1297], ["S", "4a", 0.1854, 0.126, 0.9127], ["S", "4a", 0.2239, 0.356, 0.7121], ["S", "4a", 0.2159, 0.5941, 0.9019]], "relaxed_in": "r²SCAN", "starting_structure": "a calculated one from the Open Quantum Materials Database"}, "values": {"sites": {"Ag": {"Vzz_1e21_V_per_m2": -5.54, "asymmetry": 0.79}, "Pt": {"Vzz_1e21_V_per_m2": null}, "Sb": {"Vzz_1e21_V_per_m2": -27.6, "asymmetry": 0.52, "Vzz_axis": "at 52° to its shortest bond (to S)", "isotope": "121Sb", "quadrupole_coupling_size_MHz": 363, "highest_NQR_line_MHz": 104}, "S1": {"Vzz_1e21_V_per_m2": -9.19, "asymmetry": 0.49, "isotope": "33S", "quadrupole_coupling_size_MHz": 15.4, "highest_NQR_line_MHz": 8.01}, "S2": {"Vzz_1e21_V_per_m2": -5.77, "asymmetry": 0.47, "isotope": "33S", "quadrupole_coupling_size_MHz": 9.68, "highest_NQR_line_MHz": 5.01}, "S3": {"Vzz_1e21_V_per_m2": -10.5, "asymmetry": 0.43, "isotope": "33S", "quadrupole_coupling_size_MHz": 17.6, "highest_NQR_line_MHz": 9.05}}}, "ground_state": {"method": "r²SCAN", "program": "dft", "energy_above_hull_meV_per_atom": 11, "magnetic_order": "none"}, "notes_on_the_results": {"notes": ["In 10²¹ V/m², Vzz comes out as +15.1 (asymmetry 0.60) at Pt. That isn't given as a value, since it's what is left of large parts that cancel, on which our codes have disagreed.", "By Löwdin's projections, Sb's p orbital along the axis of Vzz holds 0.98 electrons, and the two across it 0.73 each on average. These counts move charge from anions to cations, so they compare only between sites with like neighbours, and to about 0.03 electron. In our tests such counts followed large changes of a gradient, but not always those of about 10%."]}, "run_times": {"this_property": ["r²SCAN single point with electric field gradients (24 atoms, 80 k-points): 22 s on 16 vCPUs (AMD EPYC).", "r²SCAN single point (24 atoms, 80 k-points): 35 s on 16 vCPUs (AMD EPYC).", "Together these used 15 vCPU-minutes."]}}